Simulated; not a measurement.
{"formula": "Sr2MgWO6", "space_group": "Fm-3m", "property": "band gap under pressure", "method": {"name": "r²SCAN, from cells of slightly less and more volume with the shape and atoms relaxed, at 0 K", "program": "dft", "known_error": "In our tests of r²SCAN on nine mostly stiff crystals without moments, the gap's dE/d ln V was on average 1.0 eV from the measured one and its dE/dP 7 meV per GPa, though a soft crystal's error per GPa can be many times that."}, "notes": ["The slopes leave out spin–orbit coupling, which can change them.", "The remaining notes are on the crystal's structure and ground state.", "A real form can lie above another if it is made at high pressure or temperature. DFT can also misrank two forms, as r²SCAN puts rutile above anatase, and hcp Co above bcc.", "In a wide-gap oxide of Ti, V, Nb, Ta, Mo or W, the gap in r²SCAN is typically 0 to 15% below the measured edge of absorption, by our tests."], "caution": "The crystal's structure or ground state is in some doubt; see the notes after the results.", "structure": {"cell": {"a": 7.911}, "sites": [["Sr", "8c", 0.25, 0.25, 0.25], ["Mg", "4a", 0, 0, 0], ["W", "4b", 0.5, 0.5, 0.5], ["O", "24e", 0.2581, 0, 0]], "relaxed_in": "r²SCAN", "starting_structure": "a calculated one from the Materials Project"}, "values": {"gap_slope_with_pressure_meV_per_GPa": 8.5, "gap_slope_with_log_volume_eV": -1.24, "least_direct_gap_slope_with_log_volume_eV": -1.38, "hydrostatic_bulk_modulus_GPa": 146}, "ground_state": {"method": "r²SCAN", "program": "dft", "energy_above_hull_meV_per_atom": 6, "band_gap_eV": 3.31, "band_gap_with_spin_orbit_eV": 3.29, "magnetic_order": "none"}, "notes_on_the_results": {"notes": ["With 2% less and more volume (steps of 0.02 in ln V), and the shape and atoms relaxed, the pressure changes by +3.05 and −2.77 GPa, which is a bulk modulus of 146 GPa.", "The r²SCAN gap changes by +25 meV when squeezed and by −24 meV when stretched, so dE/d ln V is −1.24 eV and dE/dP is 8.5 meV per GPa.", "The least direct gap changes by +28 meV when squeezed and by −27 meV when stretched, so its dE/d ln V is −1.38 eV and its dE/dP is 9.5 meV per GPa.", "The remaining notes are on the crystal's structure and ground state.", "The crystal lies 6 meV per atom above another structure of this formula, one from the Materials Project in space group I4/m."]}, "run_times": {"this_property": ["r²SCAN relaxation in a fixed cell, 3 runs (10 atoms, 7×7×7 k-mesh): from 9 s (1 step) to 15 s (3 steps) on 4 vCPUs, summing to 37 s.", "r²SCAN single point with band energies, 3 runs (10 atoms, 4×4×4 k-mesh): from 6 s (bands at 23 k-points) to 7 s (bands at 21 k-points) on 4 vCPUs (AMD EPYC), summing to 20 s.", "Together these used 3.8 vCPU-minutes."]}}